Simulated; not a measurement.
{"formula": "VNiAl2", "space_group": "P4/mmm", "property": "relaxed structure and formation energy", "method": {"name": "r²SCAN", "program": "dft", "known_error": "On magnetic metals in our tests, it missed measured formation enthalpies by 0.08 eV per atom and volumes by 2% on average. Its competing phases and elements may have used any of our builds. Put on one zero, their energies agreed within 0.13 meV per atom in nine of ten, but about one magnetic run in fifty ended in another state."}, "notes": ["A learned potential took the relaxation's first steps, and DFT finished it. No distortion of lower symmetry was looked for, except any that an order of spins or orbitals brings, so the crystal may be unstable against one.", "The hull is built from a list of measured and predicted phases of these elements, in the same method. Most of those were relaxed by a learned potential and then loosely by DFT, which in a few left the potential's cell as it was.", "In our tests the cohesive energies of 22 transition metals missed by 0.4 eV per atom on average, and a compound carries its elements' errors in proportion.", "The states at the Fermi level are averaged over about 0.1 eV.", "The formation energy is relative to bcc V, ferromagnetic fcc Ni and fcc Al.", "r²SCAN can give a metal moments that are too large, or that the real one lacks, and can choose the wrong order."], "structure": {"cell": {"a": 3.99, "c": 3.331}, "sites": [["V", "1a", 0, 0, 0], ["Ni", "1c", 0.5, 0.5, 0], ["Al", "2e", 0, 0.5, 0.5]], "relaxed_in": "r²SCAN", "before_relaxation": {"source": "a calculated one from the Alexandria database", "space_group": "P4/mmm", "cell": {"a": 3.881, "c": 3.524}, "sites": [["V", "1a", 0, 0, 0], ["Ni", "1c", 0.5, 0.5, 0], ["Al", "2e", 0, 0.5, 0.5]]}}, "values": {"formation_energy_eV_per_atom": -0.419, "energy_above_hull_meV_per_atom": 89, "cohesive_energy_eV_per_atom": 4.55, "band_gap_eV": 0.0, "states_at_fermi_level_per_eV_per_atom": 0.49, "unenhanced_sommerfeld_coefficient_mJ_per_K2_per_mol_of_atoms": 1.17, "density_g_per_cm3": 5.12, "volume_Å3_per_atom": 13.26, "magnetic_order": "antiferromagnetic", "kind_of_order_is_decided_in_this_method": true, "net_moment_μB_per_formula_unit": 0.0, "dimensions_of_bonding": 3, "is_polar": false, "nearest_neighbours_Å": {"Ni–Al": 2.6, "V–Al": 2.6}, "neighbours": {"V": "8 Al at 2.60 Å, 4 Ni at 2.82 Å and 2 V at 3.33 Å", "Ni": "8 Al at 2.60 Å and 4 V at 2.82 Å [cuboctahedron]", "Al": "4 V at 2.60 Å, 4 Ni at 2.60 Å and 4 Al at 2.82 Å [cuboctahedron]"}, "shortest_distances_of_other_pairs_Å": {"Ni–Ni": 3.33}, "lowest_mixture_of_other_formulas": [{"formula": "Ni2Al3", "space_group": "P-3m1", "share_of_atoms": 0.625, "formation_energy_eV_per_atom": -0.64, "structure_is_from": "the Materials Project"}, {"formula": "V3Al", "space_group": "Fm-3m", "share_of_atoms": 0.25, "formation_energy_eV_per_atom": -0.278, "structure_is_from": "our own calculations"}, {"formula": "VAl", "space_group": "Cmmm", "share_of_atoms": 0.125, "formation_energy_eV_per_atom": -0.31, "structure_is_from": "the Materials Project"}], "energy_above_that_mixture_meV_per_atom": 89}, "notes_on_the_results": {"notes": ["Another structure of this formula, one built by analogy with a form of MnNiAl₂, in space group P4/mmm too but with its atoms arranged differently, lies 77 meV per atom below the crystal. That structure has a formation energy of −0.496 eV per atom and 13.2 Å³ per atom, and is listed with 4 atoms in its primitive cell. On its own mesh of k-points, that structure's gap is zero in r²SCAN."]}, "run_times": {"relaxation_and_ground_state": ["The learned potential PET-OMat, first guess at the structure, which DFT may not use (4 atoms): 14 s on 4 vCPUs (AMD EPYC).", "r²SCAN single point, 18 runs: from 5 s (4 atoms, 588 k-points, light settings) to 27 s (8 atoms, 810 k-points, spin-polarised) on 4 vCPUs (Intel Xeon), summing to 3.4 min.", "r²SCAN relaxation, 2 runs (4 atoms, 686 k-points, spin-polarised): 14 s (5 steps) and 16 s (6 steps) on 4 vCPUs (Intel Xeon).", "r²SCAN relaxation, 5 runs (spin-polarised): from 11 s (8 atoms, 810 k-points, 5 steps) to 23 s (8 atoms, 882 k-points, 4 steps) on 16 vCPUs (Intel Xeon), summing to 88 s.", "r²SCAN single point, 3 runs (8 atoms, spin-polarised, light settings): from 28 s to 81 s (both of those: 300 k-points) on 4 vCPUs (Intel Xeon), summing to 2.7 min.", "r²SCAN single point with band energies (8 atoms, 882 k-points, bands at 213 k-points, spin-polarised): 16 s on 16 vCPUs (Intel Xeon).", "Together these used 55 vCPU-minutes."]}}